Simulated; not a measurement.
{"formula": "YAgSn", "space_group": "P6_3mc", "property": "vacancy", "of": {"defect": "Ag vacancy", "charge": 0}, "method": {"name": "r²SCAN supercell, relaxed in a fixed cell", "program": "dft", "known_error": "In 25 pure metals the vacancy's energy was 0.3 eV from the measured one on average and up to 1.1 eV off; no alloy or metallic compound was checked, and of magnetic compounds only two oxides, whose O vacancies were 0.3 and 0.9 eV too high."}, "notes": ["It is in a supercell of 48 atoms that repeats every 9.4 Å.", "In the compound the chemical potential of Ag is at most its element's, and wherever it is lower, the vacancy costs less by as much.", "The values leave out spin–orbit coupling."], "caution": "The crystal's structure or ground state is in some doubt; see the notes after the results.", "structure": {"cell": {"a": 4.705, "c": 7.447}, "sites": [["Y", "2a", 0, 0, 0], ["Ag", "2b", "1/3", "2/3", 0.1854], ["Sn", "2b", "1/3", "2/3", 0.7806]], "relaxed_in": "r²SCAN", "starting_structure": "a calculated one from the Materials Project"}, "values": {"formation_energy_with_its_atom_put_in_its_element_eV": 0.81, "the_same_with_no_atom_moved_eV": 1.04, "element_as": "fcc Ag (space group Fm-3m)", "change_of_net_moment_muB": 0.0}, "ground_state": {"method": "r²SCAN", "program": "dft", "energy_above_hull_meV_per_atom": 0, "magnetic_order": "none"}, "notes_on_the_results": {"notes": ["Relaxing moves the nearest atoms: 4 Sn by between 0.08 Å inwards and 0.07 Å outwards; 3 Y by 0.16 Å inwards.", "A learned potential (PET-OMat) gave DFT its first guess, and found no other low minimum by pushing the atoms around this vacancy.", "The remaining notes are on the crystal's structure and ground state.", "Learned potentials relaxed some other structures of this formula and put them higher, and DFT didn't calculate them, so one may still be lower."]}, "run_times": {"this_property": ["The learned potential PET-OMat, relaxations of a supercell with a vacancy (47 atoms, 1 defect position): 31 s on 16 vCPUs (AMD EPYC).", "r²SCAN relaxation in a fixed cell, 2 runs (18 k-points, 4 steps): 31 s (47 atoms) and 36 s (48 atoms) on 16 vCPUs (AMD EPYC).", "r²SCAN single point, 4 runs (47 atoms): from 23 s (18 k-points) to 69 s (144 k-points) on 16 vCPUs (AMD EPYC), summing to 3.6 min.", "r²SCAN single point, 2 runs (6 atoms): 4 s (144 k-points) and 9 s (1,152 k-points) on 4 vCPUs (AMD EPYC).", "Together these used 84 vCPU-minutes.", "Its runs, timed or not, include those on the perfect crystal, but not any shared ones behind its element's energy."]}}